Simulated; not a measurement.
{"formula": "KSr2TaO5", "space_group": "Immm", "property": "electric field gradients and quadrupole couplings", "method": {"name": "r²SCAN", "program": "dft", "known_error": "In our tests on 74 crystals, 83 quadrupole couplings of various elements lay typically 10% from the measured ones, and within 25% four times in five, though small ones can be far off."}, "notes": ["The gradients are for atoms at rest. Vzz is the tensor's principal value of largest size. A coupling is the size of eQVzz/h, for the isotope's tabulated quadrupole moment Q (Stone, IAEA, INDC(NDS)-0833, 2021). A site's number counts its element's sites in the structure's order.", "Spin–orbit coupling is left out, which can move the gradients at and beside Ta. In our tests it moved some heavy elements' by next to nothing, and Bi's in Bi₂Se₃ by over half.", "The remaining notes are on the crystal's structure and ground state.", "In a wide-gap oxide of Ti, V, Nb, Ta, Mo or W, the gap in r²SCAN is typically 0 to 15% below the measured edge of absorption, by our tests."], "caution": "Some of these results are doubtful; see the notes after them.", "structure": {"cell": {"a": 3.993, "b": 6.188, "c": 11.526}, "sites": [["K", "2a", 0, 0, 0], ["Sr", "4j", 0.5, 0, 0.2766], ["Ta", "2c", 0.5, 0.5, 0], ["O", "2d", 0.5, 0, 0.5], ["O", "8l", 0, 0.2179, 0.3721]], "relaxed_in": "r²SCAN", "starting_structure": "a calculated one from the Alexandria database"}, "values": {"sites": {"K": {"Vzz_1e21_V_per_m2": 3.14, "asymmetry": 0.03, "Vzz_axis": "along c", "isotope": "39K", "quadrupole_coupling_size_MHz": 4.58, "highest_NQR_line_MHz": 2.29}, "Sr": {"Vzz_1e21_V_per_m2": 6.28, "asymmetry": 0.52, "isotope": "87Sr", "quadrupole_coupling_size_MHz": 46.3, "highest_NQR_line_MHz": 7.55}, "Ta": {"Vzz_1e21_V_per_m2": -18.1, "asymmetry": 0.48, "isotope": "181Ta", "quadrupole_coupling_size_MHz": 1386, "highest_NQR_line_MHz": 290}, "O1": {"Vzz_1e21_V_per_m2": 2.23, "asymmetry": 0.31, "isotope": "17O", "quadrupole_coupling_size_MHz": 1.38, "highest_NQR_line_MHz": 0.406}, "O2": {"Vzz_1e21_V_per_m2": 1.47, "asymmetry": 0.85, "isotope": "17O", "quadrupole_coupling_size_MHz": 0.908, "highest_NQR_line_MHz": 0.246}}}, "ground_state": {"method": "r²SCAN", "program": "dft", "energy_above_hull_meV_per_atom": 4, "magnetic_order": "none"}, "notes_on_the_results": {"notes": ["Where the asymmetry is near 1, Vzz's sign and axis say little."]}, "run_times": {"this_property": ["r²SCAN single point with electric field gradients (9 atoms, 300 k-points): 7 s on 4 vCPUs (Intel Xeon)."]}}